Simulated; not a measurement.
{"formula": "SrIr2In8", "space_group": "Pbam", "property": "Mössbauer parameters", "of": {"nucleus": "193Ir"}, "method": {"name": "r²SCAN", "program": "dft", "known_error": "These runs use's own PAW data, which differ from the ground state's."}, "notes": ["Spin–orbit coupling is left out, which can move the gradients at and beside Ir and In. In our tests it moved some heavy elements' by next to nothing, and Bi's in Bi₂Se₃ by over half."], "caution": "Some of these results are doubtful; see the notes after them.", "values": {"sites": {"Ir1": {"isomer_shift_mm_per_s": -1.09, "quadrupole_splitting_mm_per_s": -0.27, "Vzz_1e21_V_per_m2": -1.71, "asymmetry": 0.32, "Vzz_axis": "along c"}, "Ir2": {"isomer_shift_mm_per_s": -0.88, "quadrupole_splitting_mm_per_s": -0.93, "Vzz_1e21_V_per_m2": -5.72, "asymmetry": 0.55, "Vzz_axis": "along c"}}, "mean_isomer_shift_mm_per_s": -0.98}, "structure": {"cell": {"a": 13.941, "b": 16.238, "c": 4.429}, "sites": [["Sr", "4g", 0.1569, 0.1808, 0], ["Ir", "4g", 0.0344, 0.5964, 0], ["Ir", "4g", 0.1542, 0.9039, 0], ["In", "2a", 0, 0, 0], ["In", "2d", 0, 0.5, 0.5], ["In", "4g", 0.1015, 0.747, 0], ["In", "4g", 0.1594, 0.4564, 0], ["In", "4h", 0.0209, 0.8665, 0.5], ["In", "4h", 0.0504, 0.3168, 0.5], ["In", "4h", 0.1666, 0.6219, 0.5], ["In", "4h", 0.1698, 0.0112, 0.5], ["In", "4h", 0.2401, 0.8232, 0.5]], "relaxed_in": "r²SCAN", "starting_structure": "a calculated one from the Materials Project"}, "ground_state": {"method": "r²SCAN", "program": "dft", "energy_above_hull_meV_per_atom": 0, "magnetic_order": "none"}, "notes_on_the_results": {"notes": ["The parameters are for atoms at rest. Velocities are for the γ ray of 73 keV. The splitting has the sign of eQVzz, for the ground level's tabulated quadrupole moment Q of +751 mb (Stone, IAEA, INDC(NDS)-0833, 2021). A site's number counts its element's sites in the structure's order.", "At Ir1, a coarser mesh of k-points changes the quadrupole splitting by 0.04 mm/s.", "At Ir2, a coarser mesh of k-points changes the quadrupole splitting by 0.06 mm/s.", "By Löwdin's projections in the DFT code, Ir1's d orbitals hold 8.24 electrons, and dxy + dx²−y² − (dxz + dyz)/2 − dz² is +0.02, with z along the axis of Vzz; Ir2's d orbitals hold 8.21 electrons, and dxy + dx²−y² − (dxz + dyz)/2 − dz² is −0.05, with z along the axis of Vzz. These counts move charge from anions to cations, so they compare only between sites with like neighbours, and to about 0.03 electron. A positive imbalance makes Vzz more positive, but uneven p orbitals, which aren't counted, often outweigh it.", "The isomer shift is against Ir metal, from the density at the nucleus by a straight line that is fitted to the measured shifts of 7 sites. So few sites make the known error itself unsure, and five of them are complex ions, which we calculated in salts of our own choice."]}, "run_times": {"this_property": ["r²SCAN single point with electric field gradients (44 atoms, 108 k-points): 2.0 min on 16 vCPUs (Intel Xeon).", "r²SCAN single point with electric field gradients on a coarser k-mesh as a check (44 atoms, 56 k-points): 3.7 min on 4 vCPUs (Intel Xeon).", "r²SCAN single point (44 atoms, 108 k-points): 1.9 min on 16 vCPUs (AMD EPYC).", "Together these used 77 vCPU-minutes."]}}